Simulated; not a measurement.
{"formula": "HoNiSb", "space_group": "F-43m", "property": "the gap and the moments in a hybrid functional", "method": {"name": "a hybrid functional, starting from the crystal as relaxed in r²SCAN", "program": "dft", "settings": {"hybrid": "PBE0"}, "run_in": "PBE0", "as_run": ["The DFT code calculated the crystal as relaxed in r²SCAN, with no atom moved, in PBE0, which has 25% exact exchange at every range, with the rest of exchange and correlation from PBE."], "in_general": "Bands and any moments are made self-consistent in the hybrid from the ground state's magnetic order, with atoms held and without spin–orbit coupling. The less a crystal screens, the more exact exchange it needs. In our tests against 125 nonmagnetic solids' measured gaps, HSE06 was mostly nearer where PBE0 gave under 5 eV, which averaged 0.5 too wide. PBE0 was nearer above. Beyond 6.5 eV both fell short. The DFT code gives the levels and the moments, and our own scripts find the band edges among them.", "caveats": ["The 4f electrons of Ho are held in the core, so these bands lack their levels, some of which may really lie inside a gap.", "Our PAW files hold the 4f electrons of Ho in the core, as those of a trivalent ion, so its 4f moments and levels are left out unless a method treats that shell by name."]}, "notes": ["The DFT code calculated the crystal as relaxed in r²SCAN, with no atom moved, in PBE0, which has 25% exact exchange at every range, with the rest of exchange and correlation from PBE.", "The 4f electrons of Ho are held in the core, so these bands lack their levels, some of which may really lie inside a gap."], "values": {"band_gap_by_PBE0_in_eV": 1.03}, "structure": {"cell": {"a": 6.286}, "sites": [["Ho", "4a", 0, 0, 0], ["Ni", "4c", 0.25, 0.25, 0.25], ["Sb", "4b", 0.5, 0.5, 0.5]], "relaxed_in": "r²SCAN", "starting_structure": "a measured one from the Crystallography Open Database"}, "notes_on_the_results": {"notes": ["Band gap (PBE0): 1.03 eV, indirect, from Γ to X. The least direct gap is 2.10 eV, at a point near k = (0.17, 0.06, 0). r²SCAN's own gap is 0.40 eV, and its least direct gap is 1.32 eV. Here k is in the reciprocal axes of the conventional cell."]}, "run_times": {"this_calculation": ["PBE0 single point (3 atoms, 6×6×6 k-mesh): 6 s on 16 vCPUs (AMD EPYC).", "PBE0 single point with band energies (3 atoms, 6×6×6 k-mesh, bands at 1 k-point): 22 s on 16 vCPUs (AMD EPYC).", "Together these used 7.5 vCPU-minutes."]}}